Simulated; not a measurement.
{"step": "CpH* → (Cp)* + H*", "abbreviations": {"CpH": "cyclopentadiene, C5H6", "Cp": "cyclopentadienyl, C5H5"}, "face": "Al₃Ta(110)", "about": "Part of a network of reactions for the thermal atomic layer deposition of Al3Ta on itself. The slab was cut from the crystal at rev-vdW-DF2's lattice (a = 3.846, c = 8.550 Å), and is 8.1 Å thick, with its lowest 57% of atoms held and Al outermost. In rev-vdW-DF2 it had the lowest surface energy of 23 endings of 9 low-index faces that aren't polar, each in its smallest cell, at chemical potentials midway between those of the film's equilibria with its two neighbouring solids. In rev-vdW-DF2's tests of this slab with Cl, CO and an adatom, a finer k-mesh than the energies' moved an energy of adsorption by up to 0.01 eV (0.7%), a wider cell (where the site was the same) by 0.01 eV (0.6%), and more held layers by 0.04 eV (2.3%), where the percentages are of those energies' mean size.", "method": "Plane-wave PAW DFT in our DFT code. rev-vdW-DF2 made the structures and vibrations, from starts that learned potentials proposed, and r²SCAN+rVV10, optB88-vdW and RPBE are single points on those structures. optB88-vdW is close kin to rev-vdW-DF2, so their agreement shows little, and RPBE has no dispersion, so it binds large fragments too weakly. A star marks what is adsorbed. Each fragment is alone in its cell on a clean face, where a film that grows is crowded and rough. Energies are electronic, with no zero-point energy unless they say so. The slab is Al66Ta18, with its lowest 48 atoms held, in a cell of 1.40 nm² by 25 Å, with a dipole correction. Its k-mesh is 2×2 shifted for structures and 3×3 for energies, which are extrapolated from a Gaussian smearing of 0.2 eV. Each energy had a search for lower electronic states. rev-vdW-DF2's also tested for a magnet, and the other methods have spin only where it found one. Wavenumbers are with the slab held still, so by the reduced mass the stretch of a bond to one of its atoms is too low, by up to about half where that atom is much the lighter. Reactants and products are each at their lowest found, and apart, from runs that aren't among those timed here. Free molecules and solids were relaxed in rev-vdW-DF2 too, in cells and meshes of their own, and each method has one cutoff for them and the slab. Atoms count as bonded within 1.22 times the sum of their covalent radii plus 0.1 Å, and hollows of different stacking aren't told apart.", "search": "The learned potential PET-MAD began 18 scans and 40 guesses with the bonds half made, and refined the lowest, which it also tried at 24 other places. Another learned potential climbed from 32 copies of the lowest tops. DFT tried 3 of the lowest paths, and a lower one may exist. Moves between sites and conformers are taken to be faster than the step. One calculator jumped between all these structures, which is the likely cause of any warning on its trajectory's energy.", "known_errors": ["Against 15 barriers of small molecules on Ru, Rh, Ir and NiAl, derived from measurements (three are those of functionals that match molecular beams, one of them RPBE), the mean absolute error was 0.41 eV (46% of the mean size) in rev-vdW-DF2, 0.50 (55%) in r²SCAN+rVV10, 0.35 (39%) in optB88-vdW and 0.16 (18%) in RPBE. On average rev-vdW-DF2 put the 7 from the gas 0.56 eV (77%) too low, the 5 splittings on the surface 0.29 eV (31%) too low and the 3 recombinations 0.28 eV (22%) too high. In rev-vdW-DF2, 29 differences between them of over 0.2 eV (0.87 on average) were 58% off, and 86% had the right sign. So rev-vdW-DF2 missed our pass mark (0.2 eV and 25%, with differences under 50% off and 85% right in sign). RPBE met it. Trends between faces are barely tested. No measured case had a halogen, a precursor or a large ligand, or was on Mo or a silicide.", "A random 162 steps were searched again on PET-MAD alone, about three times as hard and from another seed. In rev-vdW-DF2 its top was over 0.1 eV lower (about 14% of a typical barrier) in 24, and that much higher in 11. Only 10 of the lower ones were converged saddles that lead to the products, and those were at most 0.5 eV lower.", "As a test of the program alone, VASP made r²SCAN+rVV10 single points on the same structures for 1099 steps of smaller fragments without spin. Its barriers differed from our DFT code's by a mean 0.004 eV (0.6% of their mean size), and by at most 0.03."], "outcome": "The top is a saddle that was converged on DFT's forces, with a negative curvature along its mode. DFT relaxations from its two sides gave the structures before and after it. Those could stop at 0.05 eV/Å, so either may be a shelf and no true minimum.", "top_above_the_reactants_eV": {"rev-vdW-DF2": 0.57, "r²SCAN+rVV10": 0.54, "optB88-vdW": 0.67, "RPBE": 0.66, "range": "0.13 eV, 21% of their mean size (0.13 eV without RPBE)"}, "top_above_the_free_molecule_eV": {"rev-vdW-DF2": -0.34, "r²SCAN+rVV10": -0.35, "optB88-vdW": -0.29, "RPBE": 0.6, "range": "0.95 eV, 241% of their mean size (0.06 eV without RPBE)", "signs": "differ, but only by RPBE's"}, "reaction_energy_eV": {"rev-vdW-DF2": -0.12, "r²SCAN+rVV10": -0.15, "optB88-vdW": -0.12, "RPBE": -0.13, "range": "0.03 eV, 23% of their mean size (0.03 eV without RPBE)", "signs": "agree"}, "rates": {"about": "By transition-state theory, at kT/h over the highest in free energy of the top and the two sides, with no tunnelling, diffusion or count of equivalent paths. Where two fragments meet, a constant is per site, and is to be multiplied by both coverages. The adsorbate's atoms vibrate harmonically on a rigid slab, with imaginary modes and those under 50 cm⁻¹ raised to that, which understates the entropy of what is loosely bound.", "°C": [200, 300, 400], "forward": {"rev-vdW-DF2_zero_point_change_to_the_top_eV": -0.17, "rev-vdW-DF2_prefactor_over_the_top_at_300_°C_per_s": "2.3e+13", "log10_rate_constant_per_s": {"rev-vdW-DF2": [9.0, 9.8, 10.4], "r²SCAN+rVV10": [9.3, 10.1, 10.7], "optB88-vdW": [7.9, 9.0, 9.7], "RPBE": [8.0, 9.0, 9.8], "range": [1.4, 1.1, 1.0], "range_without_RPBE": [1.4, 1.1, 1.0]}}, "backward": {"rev-vdW-DF2_zero_point_change_to_the_top_eV": -0.04, "rev-vdW-DF2_prefactor_over_the_top_at_300_°C_per_s": "6.1e+12", "log10_rate_constant_per_s": {"rev-vdW-DF2": [5.7, 7.0, 7.9], "r²SCAN+rVV10": [5.8, 7.0, 7.9], "optB88-vdW": [4.7, 6.1, 7.2], "RPBE": [4.7, 6.1, 7.2], "range": [1.1, 0.9, 0.7], "range_without_RPBE": [1.1, 0.9, 0.7]}}, "from_the_gas": {"about": "Of an ideal gas that is trapped at every collision, and then either leaves or takes this step, on 15 sites a nm².", "collisions_per_site_and_s_at_10_Pa": [9900.0, 9000.0, 8300.0], "log10_chance_per_collision": {"rev-vdW-DF2": [-0.1, -0.3, -0.6], "r²SCAN+rVV10": [-0.1, -0.2, -0.5], "optB88-vdW": [-0.2, -0.6, -0.9], "RPBE": [-9.3, -8.2, -7.4], "range": [9.2, 8.0, 6.9], "range_without_RPBE": [0.1, 0.4, 0.4]}}}, "in_rev-vdW-DF2": {"apart": {"CpH*": "C to 1 Al (×2)", "(Cp)*": "C to 1 Al (×2)", "H*": "H to 2 Al"}, "along_the_path": {"before": {"eV_against_the_top_on_the_structures_mesh": -0.56, "parting_C7–H9_Å": 1.1, "bonded": "C to 1 Al (×2)"}, "top": {"eV_against_the_top_on_the_structures_mesh": 0.0, "parting_C7–H9_Å": 1.41, "bonded": "C to 1 Al (×2)"}, "after": {"eV_against_the_top_on_the_structures_mesh": -0.89, "parting_C7–H9_Å": 2.58, "bonded": "C to 1 Al (×2); H to 2 Al and 1 Ta"}}, "at_the_top": {"bonds_to_the_slab_Å": {"C1–Al(s)": [2.44], "C3–Al(s)": [2.43]}, "own_bonds_Å": {"C1–C3": 1.46, "C3–C5": 1.39, "C5–C7": 1.45, "C1–C10": 1.39, "C7–C10": 1.45}, "bader_charge_e": -0.56, "bader_charges_e": {"C1": -0.25, "C3": -0.26, "C5": -0.08, "C7": -0.07, "C10": -0.08}, "work_function_eV": {"clean": 4.01, "with_it": 3.76}, "largest_move_of_a_slab_atom_Å": 0.06, "wavenumbers_cm-1": "1035i 59 78 80 171 208 234 501 527 657 716 806 810 827 842 870 875 961 1004 1030 1050 1062 1109 1241 1317 1349 1429 1451 3088 3098 3107 3117 3123", "structure_Å": "C1 0.00 0.00 2.37; H2 -0.61 0.90 2.42; C3 1.46 0.00 2.37; H4 2.08 0.89 2.42; C5 1.88 -1.32 2.56; H6 2.92 -1.66 2.61; C7 0.72 -2.18 2.47; H8 0.72 -3.21 2.81; H9 0.72 -2.38 1.07; C10 -0.43 -1.31 2.56; H11 -1.47 -1.65 2.61; Al(s) -0.66 -0.36 0.05; Al(s) 2.11 -0.36 0.05"}}, "notes": ["No barrier was sought between the gas and its adsorbed state."], "notes_on_the_results": {"doubts": ["The minimum just after the top lies 0.25 eV below the products apart, so the way back from there is that much higher."]}, "run_times": ["a search for a fragment's poses with the learned potential PET-MAD (95 atoms): 563 s on 16 vCPUs (AMD EPYC).", "a search for a step's saddles with the learned potential PET-MAD (95 atoms): 1,074 s on 16 vCPUs (Intel Xeon).", "rev-vdW-DF2 search for a saddle and its ends in our DFT code, with the learned potential PET-MAD choosing the steps, 2 runs (95 atoms): 833 to 996 s each on 16 vCPUs (AMD EPYC, Intel Xeon).", "rev-vdW-DF2 relaxation of a slab in our DFT code (84 atoms): 35 s on 16 vCPUs (AMD EPYC).", "rev-vdW-DF2 single point on a slab in our DFT code, with a search for lower electronic states, 3 runs (84 to 95 atoms): 18 to 643 s each on 16 vCPUs (AMD EPYC, Intel Xeon).", "r²SCAN+rVV10 single point on a slab in our DFT code, with a search for lower electronic states, 2 runs (84 to 95 atoms): 126 to 131 s each on 16 vCPUs (AMD EPYC).", "optB88-vdW single point on a slab in our DFT code, with a search for lower electronic states, 2 runs (84 to 95 atoms): 29 to 67 s each on 16 vCPUs (AMD EPYC).", "RPBE single point on a slab in our DFT code, with a search for lower electronic states, 2 runs (84 to 95 atoms): 28 to 72 s each on 16 vCPUs (AMD EPYC, Intel Xeon).", "searches for saddles and their ends with a learned potential, and not DFT (95 atoms): 6 s on one shared H100.", "rev-vdW-DF2 force constants of an adsorbate by finite differences in our DFT code, 2 runs (95 atoms): 544 to 773 s each on 16 vCPUs (AMD EPYC)."]}